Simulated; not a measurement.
{"formula": "Sr5Ge2P6", "space_group": "Pbam", "property": "relaxed structure and formation energy", "method": {"name": "r²SCAN+rVV10", "program": "dft"}, "notes": ["A learned potential took the relaxation's first steps, and DFT finished it. No distortion of lower symmetry was looked for, except any that an order of spins or orbitals brings, so the crystal may be unstable against one.", "The hull is built from a list of measured and predicted phases of these elements, in the same method. Most of those were relaxed by a learned potential and then loosely by DFT, which in a few left the potential's cell as it was.", "A label such as Sr1 counts that element's sites, in the structure's order."], "caution": "Some of these results are doubtful; see the notes after them.", "values": {"formation_energy_eV_per_atom": -0.99, "energy_above_hull_meV_per_atom": 67, "cohesive_energy_eV_per_atom": 4.0, "band_gap_eV": 0.0, "states_at_fermi_level_per_eV_per_atom": 0.02, "unenhanced_sommerfeld_coefficient_mJ_per_K2_per_mol_of_atoms": 0.05, "density_g_per_cm3": 3.89, "volume_Å3_per_atom": 25.29, "magnetic_order": "none", "dimensions_of_bonding": 3, "is_polar": false, "nearest_neighbours_Å": {"Ge–P": 2.32, "Sr–P": 3.0}, "neighbours": {"Sr1": "6 P (4 at 3.12 and 2 at 3.32 Å) [SrP₆ octahedron, angles 80 to 100°]", "Sr2": "6 P at 3.00 to 3.08 Å [SrP₆ octahedron, angles 82 to 97°]", "Sr3": "7 P at 3.05 to 3.31 Å", "Ge": "4 P (1 at 2.32, 1 at 2.41 and 2 at 2.51 Å) [GeP₄ tetrahedron, angles 102 to 112°]", "P1": "2 Ge at 2.51 Å (106° apart) and 4 Sr at 3.02 to 3.32 Å", "P2 and P3": "1 Ge at 2.32 to 2.41 Å and 6 Sr at 3.00 to 3.31 Å"}, "shortest_distances_of_other_pairs_Å": {"Sr–Ge": 3.55, "Sr–Sr": 3.61}, "lowest_mixture_of_other_formulas": [{"formula": "Sr3Ge2P4", "space_group": "P2_1/c", "share_of_atoms": 0.519, "formation_energy_eV_per_atom": -0.96, "structure_is_from": "the Materials Project"}, {"formula": "Sr4GeP4", "space_group": "P-43n", "share_of_atoms": 0.346, "formation_energy_eV_per_atom": -1.164, "structure_is_from": "the Materials Project"}, {"formula": "Sr3P4", "space_group": "Fdd2", "share_of_atoms": 0.135, "formation_energy_eV_per_atom": -1.16, "structure_is_from": "the Materials Project"}], "energy_above_that_mixture_meV_per_atom": 67}, "structure": {"cell": {"a": 11.529, "b": 14.184, "c": 4.021}, "sites": [["Sr", "2a", 0, 0, 0], ["Sr", "4g", 0.0727, 0.2474, 0], ["Sr", "4g", 0.1613, 0.5028, 0], ["Ge", "4h", 0.1763, 0.7118, 0.5], ["P", "4g", 0.1801, 0.8176, 0], ["P", "4h", 0.016, 0.6134, 0.5], ["P", "4h", 0.1649, 0.1011, 0.5]], "relaxed_in": "r²SCAN+rVV10", "before_relaxation": {"source": "a calculated one from the Alexandria database", "space_group": "Pbam", "cell": {"a": 11.628, "b": 14.269, "c": 4.066}, "sites": [["Sr", "2a", 0, 0, 0], ["Sr", "4g", 0.0718, 0.2493, 0], ["Sr", "4g", 0.1641, 0.5039, 0], ["Ge", "4h", 0.1769, 0.7123, 0.5], ["P", "4g", 0.1801, 0.8178, 0], ["P", "4h", 0.0175, 0.6103, 0.5], ["P", "4h", 0.1628, 0.1023, 0.5]]}}, "notes_on_the_results": {"notes": ["The states at the Fermi level are averaged over about 0.1 eV. Its bands overlap so little that this average may be what gives it most of them, so they and the Sommerfeld coefficient are only rough.", "Through its 6 P, Sr1 shares faces with 4 Sr, edges with 2 Sr, and corners with 10 Sr (Sr–P–Sr 121 to 148°) and 8 Ge. Through its 6 P, Sr2 shares faces with 2 Sr, edges with 4 Sr and 4 Ge, and corners with 12 Sr (Sr–P–Sr 121 to 165°). Through its 7 P, Sr3 shares faces with 5 Sr, edges with 4 Sr and 2 Ge, and corners with 9 Sr and 4 Ge. Through its 4 P, Ge shares edges with 6 Sr, and corners with 8 Sr and 2 Ge (Ge–P–Ge 106°).", "The formation energy is relative to fcc Sr (ferromagnetic in r²SCAN+rVV10, unlike the real metal; the moments lower that metal by about 8 meV per Sr atom), diamond Ge and black P (measured enthalpies usually start from red P or else from white P, which lies higher).", "Another structure of this formula, one built by analogy with a form of Sr₅Sn₂P₆, in space group Pbam too but with its atoms arranged differently, lies 19 meV per atom below the crystal. That structure has a formation energy of −1.009 eV per atom and 25.4 Å³ per atom, and is listed with 26 atoms in its primitive cell. On its own mesh of k-points, that structure's gap is 0.3 eV in r²SCAN+rVV10 (a full calculation, which looks between those k-points, may find it up to 1 eV narrower, or closed).", "No moments survive from a start with parallel spins.", "It has no gap, as the valence and conduction bands overlap, by at least 0.07 eV.", "Its bands, in r²SCAN+rVV10, touch or overlap only slightly, and that functional can close a real gap."], "on_the_method": {"known_error": "On compounds with a large volume per atom in our tests, it missed measured formation enthalpies by 0.06 eV per atom and volumes by 1.7% on average. Its competing phases and elements may have used any of our builds. Put on one zero, their energies agreed within 0.13 meV per atom in nine of ten, but about one magnetic run in fifty ended in another state."}}, "run_times": {"relaxation_and_ground_state": ["The learned potential PET-MAD, first guess at the structure, which DFT may not use (26 atoms): 14 s on 4 vCPUs (AMD EPYC).", "r²SCAN+rVV10 single point (26 atoms, 12 k-points, spin-polarised): 41 s on 4 vCPUs (AMD EPYC).", "r²SCAN+rVV10 single point, 3 runs (26 atoms): from 10 s (60 k-points, light settings) to 23 s (144 k-points) on 16 vCPUs (AMD EPYC), summing to 48 s.", "r²SCAN+rVV10 relaxation (26 atoms, 56 k-points, 6 steps): 21 s on 16 vCPUs (AMD EPYC).", "r²SCAN+rVV10 single point with band energies, 2 runs (26 atoms, 84 k-points): 22 s (bands at 16 k-points) and 45 s (bands at 85 k-points) on 16 vCPUs (AMD EPYC).", "Together these used 40 vCPU-minutes."]}}